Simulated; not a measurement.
{"formula": "HfN", "space_group": "Fm-3m", "property": "dilute substitutional solute", "of": {"solute": "Ca", "on_the_site_of": "Hf"}, "method": {"name": "r²SCAN supercell, relaxed in a fixed cell and corrected for its strain", "program": "dft", "known_error": "In pure non-magnetic metals, plain r²SCAN missed 22 measured heats of solution by 0.13 eV on average and up to 0.5, 32 changes of volume by 0.6 Å³ and up to 3.8, with transition metals' the worst, and 18 bindings with a vacancy by 0.07 eV and up to 0.2, and all three heats at saturation were 0.3 to 0.7 eV too high; no compound was checked."}, "notes": ["One atom of Ca took the place of one of Hf in a supercell of 54 atoms that repeats every 9.6 Å, and the atoms were relaxed in the fixed cell.", "No site between the atoms was calculated. Each relaxation kept its starting symmetry, so a lower form with less would have been missed. Zero-point motion and the entropy of vibrations are left out.", "The values leave out spin–orbit coupling.", "The remaining notes are on the crystal's structure and ground state.", "A real form can lie above another if it is made at high pressure or temperature. DFT can also misrank two forms, as r²SCAN puts rutile above anatase, and hcp Co above bcc."], "caution": "The crystal's structure or ground state is in some doubt; see the notes after the results.", "values": {"replaces": "Hf", "heat_of_solution_from_its_element_eV": -0.87, "chemical_potential_of_the_replaced_atom_for_that_heat_from_its_element_eV": -1.16, "heat_of_solution_at_saturation_eV": 0.18, "change_of_volume_Å3_per_solute_atom": 3.4, "strongest_binding_with_a_neighbouring_vacancy_that_is_not_rare_at_that_chemical_potential_eV": -0.15, "that_vacancy_is_of": "Hf"}, "structure": {"cell": {"a": 4.525}, "sites": [["Hf", "4a", 0, 0, 0], ["N", "4b", 0.5, 0.5, 0.5]], "relaxed_in": "r²SCAN", "starting_structure": "a measured one from the Crystallography Open Database"}, "ground_state": {"method": "r²SCAN", "program": "dft", "energy_above_hull_meV_per_atom": 39, "magnetic_order": "none"}, "notes_on_the_results": {"notes": ["Its heat of solution on Hf is −0.87 eV, counted from fcc Ca (space group Fm-3m), so dissolving it gives off heat. That is for the growth of the host that favours the solute most, with a chemical potential, counted from the element at 0 K, of −1.16 eV for Hf, in equilibrium with solid Hf₁₁N₁₂ from OQMD. At saturation the heat on Hf is 0.18 eV, with chemical potentials, counted from the elements at 0 K, of −0.42 eV for Ca and −0.53 eV for Hf, in equilibrium with solid CaHf₂N₃ from our own calculations. That heat depends on how stable solid CaHf₂N₃ really is, for which only a predicted structure was used. The higher that is, the less dissolves there. The other elements' sites weren't calculated, and may be cheaper.", "Relaxing moves the nearest atoms: 6 N by 0.07 Å outwards on average. By the cell's stress and the host's bulk modulus, each atom of Ca would swell the crystal by 3.4 Å³, or 29% of a mean atom's volume. For the fixed cell's strain, 0.01 eV has been taken off its energy there. No moment was put on the solute.", "Its binding energy with a vacancy of Hf at 3.20 Å is −0.15 eV, so they repel. There the Ca, which is on Hf, moves 0.06 Å towards the empty site. With other neighbours it is −0.45 eV for N at 2.26 Å. Each is counted from the solute and the vacancy in cells of their own, with every cell corrected for its strain. A lone vacancy takes 0.09 eV on Hf and 0.76 eV on N, in the growth for which the heat of solution is given. A kind that takes over 0.3 eV more than the cheapest is rare, and its binding doesn't count.", "The remaining notes are on the crystal's structure and ground state.", "The crystal lies 39 meV per atom above another structure of this formula, one from OQMD in space group P6_3/mmc."]}, "run_times": {"this_property": ["Choice of a supercell: 3 s on 16 vCPUs (AMD EPYC).", "r²SCAN single point, 3 runs (2 atoms, 18×18×18 k-mesh): 5 to 7 s each on 4 vCPUs (AMD EPYC), summing to 17 s.", "r²SCAN single point, 5 runs (6×6×6 k-mesh): from 28 s to 2.5 min (both of those: 53 atoms) on 16 vCPUs (AMD EPYC), summing to 5.7 min.", "r²SCAN relaxation in a fixed cell, 10 runs (3×3×3 k-mesh): from 14 s (54 atoms, 4 steps) to 95 s (53 atoms, 6 steps) on 16 vCPUs, summing to 5.5 min.", "Together these used 3.0 vCPU-hours.", "Its runs, timed or not, include those on the perfect crystal, but not any shared ones behind its elements' energies and its competing phases."]}}